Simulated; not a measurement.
{"series": "A free film of antipolar orthorhombic (Pbca) HfO2 with (011) faces, 8 layers of cations thick, at its crystal's own lattice, with n × (H2O taken up) on each face of the cell", "what_changes": "the number n", "about": "These values are gathered from the members' own records, and the series may have further members that aren't given here. A pair of members is compared in the methods that have both. The methods disagree on it if two put it in opposite orders, each by more than any stated margin, and it's otherwise too close to tell if one is within that margin. Signs are counted likewise. A percentage is null where the mean size is within the margin. Agreement between methods doesn't show that they're right.", "quantities": [{"quantity": "the mean surface energy of its two faces, against free H2O at 0 K, in J/m²", "methods_and_checks": ["Single points, in VASP unless another code is named, on r²SCAN+rVV10 structures that the learned potential PET-MAD searched, at 0 K with static nuclei. One-shot HSE06 is HSE06's energy and levels on r²SCAN+rVV10's orbitals, without self-consistency. r²SCAN+rVV10's adsorption energies of water, with no vibrations, against 10 heats measured on oxides' powders: 39% off on average (our mark is 25%), and 10 are too large in size; the changes between them are 59% off (mark 50%), and 26 of 33 go the right way. This missed our marks. r²SCAN+rVV10's adsorption energies of water and ammonia, with no vibrations, against 6 from thermal desorption off single faces of TiO2 and MgO: 24% off on average (our mark is 25%), and 5 are too large in size; the changes between them are 40% off (mark 50%), and 6 of 6 go the right way. This met our marks. r²SCAN+rVV10's surface energies with water, against 7 measured on powders: 62% off on average (our mark is 25%), and 0 are too large in size; the changes between them are 92% off (mark 50%), and 13 of 17 go the right way. This missed our marks. A search with twice the effort, from another seed, found a lower form, by over 0.02 J/m², in 3 of 34 films with an ending or moved ions that keep their phase. The largest gain was 0.09 J/m², or 8% of their mean surface energy. The records give the forms so found, but a film with no such start may have missed as much."], "members": [{"member": "n = 3", "note": "The bare film that its change counts from lies on another cut of the crystal, so that change includes rearranging the film from one cut to the other.", "r²SCAN+rVV10": 0.714, "r²SCAN": 0.539, "PBEsol": 0.504, "LDA": 0.514, "one-shot HSE06": 0.49}, {"member": "n = 6", "note": "It was cut through a plane of cations, which left at least one face grooved or stepped, with its outer plane only partly filled. Its layers here are equal groups of cations in order of their heights as cut, and one may span two planes.", "r²SCAN+rVV10": -0.094, "r²SCAN": -0.172, "PBEsol": -0.235, "LDA": -0.503, "one-shot HSE06": -0.082}], "agreement": {"margin": 0.02, "all methods": {"on_each_member's_sign": {"agree": 2, "disagree": 0}, "on_each_pair's_order": {"agree": 1, "disagree": 0}}, "r²SCAN against r²SCAN+rVV10": {"on_each_member's_sign": {"agree": 2, "disagree": 0}, "on_each_pair's_order": {"agree": 1, "disagree": 0}, "mean_difference": -0.126, "mean_absolute_difference_as_percent_of_the_mean_size": 31.3, "mean_absolute_difference_in_changes_between_members_as_percent_of_their_mean_size": 12.0}, "PBEsol against r²SCAN+rVV10": {"on_each_member's_sign": {"agree": 2, "disagree": 0}, "on_each_pair's_order": {"agree": 1, "disagree": 0}, "mean_difference": -0.175, "mean_absolute_difference_as_percent_of_the_mean_size": 43.4, "mean_absolute_difference_in_changes_between_members_as_percent_of_their_mean_size": 8.5}, "LDA against r²SCAN+rVV10": {"on_each_member's_sign": {"agree": 2, "disagree": 0}, "on_each_pair's_order": {"agree": 1, "disagree": 0}, "mean_difference": -0.304, "mean_absolute_difference_as_percent_of_the_mean_size": 75.4, "mean_absolute_difference_in_changes_between_members_as_percent_of_their_mean_size": 25.9}, "one-shot HSE06 against r²SCAN+rVV10": {"on_each_member's_sign": {"agree": 2, "disagree": 0}, "on_each_pair's_order": {"agree": 1, "disagree": 0}, "mean_difference": -0.106, "mean_absolute_difference_as_percent_of_the_mean_size": 29.2, "mean_absolute_difference_in_changes_between_members_as_percent_of_their_mean_size": 29.2}}}, {"quantity": "the film's energy over the compound's usual crystal, against free H2O at 0 K, in meV per cation", "methods_and_checks": ["Single points, in VASP unless another code is named, on r²SCAN+rVV10 structures that the learned potential PET-MAD searched, at 0 K with static nuclei. One-shot HSE06 is HSE06's energy and levels on r²SCAN+rVV10's orbitals, without self-consistency. r²SCAN+rVV10's adsorption energies of water, with no vibrations, against 10 heats measured on oxides' powders: 39% off on average (our mark is 25%), and 10 are too large in size; the changes between them are 59% off (mark 50%), and 26 of 33 go the right way. This missed our marks. r²SCAN+rVV10's adsorption energies of water and ammonia, with no vibrations, against 6 from thermal desorption off single faces of TiO2 and MgO: 24% off on average (our mark is 25%), and 5 are too large in size; the changes between them are 40% off (mark 50%), and 6 of 6 go the right way. This met our marks. r²SCAN+rVV10's surface energies with water, against 7 measured on powders: 62% off on average (our mark is 25%), and 0 are too large in size; the changes between them are 92% off (mark 50%), and 13 of 17 go the right way. This missed our marks. A search with twice the effort, from another seed, found a lower form, by over 0.02 J/m², in 3 of 34 films with an ending or moved ions that keep their phase. The largest gain was 0.09 J/m², or 8% of their mean surface energy. The records give the forms so found, but a film with no such start may have missed as much."], "members": [{"member": "n = 3", "note": "The bare film that its change counts from lies on another cut of the crystal, so that change includes rearranging the film from one cut to the other.", "r²SCAN+rVV10": 225.5, "r²SCAN": 196.4, "PBEsol": 184.6, "LDA": 173.9, "one-shot HSE06": 195.3}, {"member": "n = 6", "note": "It was cut through a plane of cations, which left at least one face grooved or stepped, with its outer plane only partly filled. Its layers here are equal groups of cations in order of their heights as cut, and one may span two planes.", "r²SCAN+rVV10": -2.7, "r²SCAN": -4.5, "PBEsol": -23.9, "LDA": -113.2, "one-shot HSE06": 33.9}], "agreement": {"margin": 3.0, "all methods": {"on_each_member's_sign": {"agree": 1, "disagree": 1}, "on_each_pair's_order": {"agree": 1, "disagree": 0}}, "r²SCAN against r²SCAN+rVV10": {"on_each_member's_sign": {"agree": 1, "disagree": 0, "too_close_to_tell": 1}, "on_each_pair's_order": {"agree": 1, "disagree": 0}, "mean_difference": -15.4, "mean_absolute_difference_as_percent_of_the_mean_size": 13.5, "mean_absolute_difference_in_changes_between_members_as_percent_of_their_mean_size": 12.0}, "PBEsol against r²SCAN+rVV10": {"on_each_member's_sign": {"agree": 1, "disagree": 0, "too_close_to_tell": 1}, "on_each_pair's_order": {"agree": 1, "disagree": 0}, "mean_difference": -31.1, "mean_absolute_difference_as_percent_of_the_mean_size": 27.2, "mean_absolute_difference_in_changes_between_members_as_percent_of_their_mean_size": 8.6}, "LDA against r²SCAN+rVV10": {"on_each_member's_sign": {"agree": 1, "disagree": 0, "too_close_to_tell": 1}, "on_each_pair's_order": {"agree": 1, "disagree": 0}, "mean_difference": -81.0, "mean_absolute_difference_as_percent_of_the_mean_size": 71.0, "mean_absolute_difference_in_changes_between_members_as_percent_of_their_mean_size": 25.8}, "one-shot HSE06 against r²SCAN+rVV10": {"on_each_member's_sign": {"agree": 1, "disagree": 0, "too_close_to_tell": 1}, "on_each_pair's_order": {"agree": 1, "disagree": 0}, "mean_difference": 3.2, "mean_absolute_difference_as_percent_of_the_mean_size": 29.3, "mean_absolute_difference_in_changes_between_members_as_percent_of_their_mean_size": 29.3}}}, {"quantity": "the film's gap, in eV", "methods_and_checks": ["Single points, in VASP unless another code is named, on r²SCAN+rVV10 structures that the learned potential PET-MAD searched, at 0 K with static nuclei. One-shot HSE06 is HSE06's energy and levels on r²SCAN+rVV10's orbitals, without self-consistency. The crystals' ionisation energies in HSE06, one-shot or self-consistent, against 9 from photoemission on oxides and GaN: 7% off on average (our mark is 10%), and 3 are too large in size; the changes between them are 71% off (mark 50%), and 24 of 27 go the right way. This missed our marks. A search with twice the effort, from another seed, found a lower form, by over 0.02 J/m², in 3 of 34 films with an ending or moved ions that keep their phase. The largest gain was 0.09 J/m², or 8% of their mean surface energy. The records give the forms so found, but a film with no such start may have missed as much. With hydrogen on the faces, the levels depend on which of several nearly tied arrangements is lowest. In 33 of our first 94 watered films with several forms, those within 0.1 eV of each other differed by over 0.5 eV in the vacuum's step, and by up to 1.9 eV, or 30% of an ionisation energy. One-shot gaps are wider than self-consistent ones by 10% in TiO2, 32% in CeO2, and within 5% of them in our other compounds that had both."], "members": [{"member": "n = 3", "note": "The bare film that its change counts from lies on another cut of the crystal, so that change includes rearranging the film from one cut to the other.", "r²SCAN+rVV10": 4.8, "one-shot HSE06": 6.05}, {"member": "n = 6", "note": "It was cut through a plane of cations, which left at least one face grooved or stepped, with its outer plane only partly filled. Its layers here are equal groups of cations in order of their heights as cut, and one may span two planes.", "r²SCAN+rVV10": 4.92, "one-shot HSE06": 5.78}], "agreement": {"margin": 0.05, "one-shot HSE06 against r²SCAN+rVV10": {"on_each_member's_sign": {"agree": 2, "disagree": 0}, "on_each_pair's_order": {"agree": 0, "disagree": 1}, "mean_difference": 1.06, "mean_absolute_difference_as_percent_of_the_mean_size": 21.7, "mean_absolute_difference_in_changes_between_members_as_percent_of_their_mean_size": 325.0}}}, {"quantity": "the crystal's ionisation energy through the film's faces, as their mean, in eV", "methods_and_checks": ["Single points, in VASP unless another code is named, on r²SCAN+rVV10 structures that the learned potential PET-MAD searched, at 0 K with static nuclei. One-shot HSE06 is HSE06's energy and levels on r²SCAN+rVV10's orbitals, without self-consistency. The crystals' ionisation energies in HSE06, one-shot or self-consistent, against 9 from photoemission on oxides and GaN: 7% off on average (our mark is 10%), and 3 are too large in size; the changes between them are 71% off (mark 50%), and 24 of 27 go the right way. This missed our marks. A search with twice the effort, from another seed, found a lower form, by over 0.02 J/m², in 3 of 34 films with an ending or moved ions that keep their phase. The largest gain was 0.09 J/m², or 8% of their mean surface energy. The records give the forms so found, but a film with no such start may have missed as much. With hydrogen on the faces, the levels depend on which of several nearly tied arrangements is lowest. In 33 of our first 94 watered films with several forms, those within 0.1 eV of each other differed by over 0.5 eV in the vacuum's step, and by up to 1.9 eV, or 30% of an ionisation energy. One-shot gaps are wider than self-consistent ones by 10% in TiO2, 32% in CeO2, and within 5% of them in our other compounds that had both."], "members": [{"member": "n = 3", "note": "The bare film that its change counts from lies on another cut of the crystal, so that change includes rearranging the film from one cut to the other.", "r²SCAN+rVV10": 6.89, "one-shot HSE06": 7.65}, {"member": "n = 6", "note": "It was cut through a plane of cations, which left at least one face grooved or stepped, with its outer plane only partly filled. Its layers here are equal groups of cations in order of their heights as cut, and one may span two planes.", "r²SCAN+rVV10": 5.65, "one-shot HSE06": 6.41}], "agreement": {"margin": 0.05, "one-shot HSE06 against r²SCAN+rVV10": {"on_each_member's_sign": {"agree": 2, "disagree": 0}, "on_each_pair's_order": {"agree": 1, "disagree": 0}, "mean_difference": 0.76, "mean_absolute_difference_as_percent_of_the_mean_size": 12.1, "mean_absolute_difference_in_changes_between_members_as_percent_of_their_mean_size": 0.0}}}, {"quantity": "the energy of the change from the bare film, against free H2O at 0 K, in eV for each (H2O taken up)", "methods_and_checks": ["Single points, in VASP unless another code is named, on r²SCAN+rVV10 structures that the learned potential PET-MAD searched, at 0 K with static nuclei. One-shot HSE06 is HSE06's energy and levels on r²SCAN+rVV10's orbitals, without self-consistency. r²SCAN+rVV10's adsorption energies of water, with no vibrations, against 10 heats measured on oxides' powders: 39% off on average (our mark is 25%), and 10 are too large in size; the changes between them are 59% off (mark 50%), and 26 of 33 go the right way. This missed our marks. r²SCAN+rVV10's adsorption energies of water and ammonia, with no vibrations, against 6 from thermal desorption off single faces of TiO2 and MgO: 24% off on average (our mark is 25%), and 5 are too large in size; the changes between them are 40% off (mark 50%), and 6 of 6 go the right way. This met our marks. r²SCAN+rVV10's surface energies with water, against 7 measured on powders: 62% off on average (our mark is 25%), and 0 are too large in size; the changes between them are 92% off (mark 50%), and 13 of 17 go the right way. This missed our marks. A search with twice the effort, from another seed, found a lower form, by over 0.02 J/m², in 3 of 34 films with an ending or moved ions that keep their phase. The largest gain was 0.09 J/m², or 8% of their mean surface energy. The records give the forms so found, but a film with no such start may have missed as much."], "members": [{"member": "n = 3", "note": "The bare film that its change counts from lies on another cut of the crystal, so that change includes rearranging the film from one cut to the other.", "r²SCAN+rVV10": -1.941, "r²SCAN": -1.77, "PBEsol": -1.652, "LDA": -2.031, "one-shot HSE06": -1.584}, {"member": "n = 6", "note": "It was cut through a plane of cations, which left at least one face grooved or stepped, with its outer plane only partly filled. Its layers here are equal groups of cations in order of their heights as cut, and one may span two planes.", "r²SCAN+rVV10": -1.579, "r²SCAN": -1.421, "PBEsol": -1.382, "LDA": -1.781, "one-shot HSE06": -1.222}], "agreement": {"margin": 0.03, "all methods": {"on_each_member's_sign": {"agree": 2, "disagree": 0}, "on_each_pair's_order": {"agree": 1, "disagree": 0}}, "r²SCAN against r²SCAN+rVV10": {"on_each_member's_sign": {"agree": 2, "disagree": 0}, "on_each_pair's_order": {"agree": 1, "disagree": 0}, "mean_difference": 0.164, "mean_absolute_difference_as_percent_of_the_mean_size": 9.3, "mean_absolute_difference_in_changes_between_members_as_percent_of_their_mean_size": 3.6}, "PBEsol against r²SCAN+rVV10": {"on_each_member's_sign": {"agree": 2, "disagree": 0}, "on_each_pair's_order": {"agree": 1, "disagree": 0}, "mean_difference": 0.243, "mean_absolute_difference_as_percent_of_the_mean_size": 13.8, "mean_absolute_difference_in_changes_between_members_as_percent_of_their_mean_size": 25.4}, "LDA against r²SCAN+rVV10": {"on_each_member's_sign": {"agree": 2, "disagree": 0}, "on_each_pair's_order": {"agree": 1, "disagree": 0}, "mean_difference": -0.146, "mean_absolute_difference_as_percent_of_the_mean_size": 8.3, "mean_absolute_difference_in_changes_between_members_as_percent_of_their_mean_size": 30.9}, "one-shot HSE06 against r²SCAN+rVV10": {"on_each_member's_sign": {"agree": 2, "disagree": 0}, "on_each_pair's_order": {"agree": 1, "disagree": 0}, "mean_difference": 0.357, "mean_absolute_difference_as_percent_of_the_mean_size": 20.3, "mean_absolute_difference_in_changes_between_members_as_percent_of_their_mean_size": 0.0}}}, {"quantity": "the mean surface stress, in N/m", "methods_and_checks": ["Single points, in VASP unless another code is named, on r²SCAN+rVV10 structures that the learned potential PET-MAD searched, at 0 K with static nuclei. One-shot HSE06 is HSE06's energy and levels on r²SCAN+rVV10's orbitals, without self-consistency. It hasn't been checked against measurements. A search with twice the effort, from another seed, found a lower form, by over 0.02 J/m², in 3 of 34 films with an ending or moved ions that keep their phase. The largest gain was 0.09 J/m², or 8% of their mean surface energy. The records give the forms so found, but a film with no such start may have missed as much."], "members": [{"member": "n = 3", "note": "The bare film that its change counts from lies on another cut of the crystal, so that change includes rearranging the film from one cut to the other.", "r²SCAN+rVV10": 0.77}, {"member": "n = 6", "note": "It was cut through a plane of cations, which left at least one face grooved or stepped, with its outer plane only partly filled. Its layers here are equal groups of cations in order of their heights as cut, and one may span two planes.", "r²SCAN+rVV10": 0.6}]}]}